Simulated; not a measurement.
{"reaction": "Ir(EtCp)(cod) + H2O → Ir(OH)(cod) + EtCpH", "what": "Exchange of EtCp in (1,5-cyclooctadiene)(ethylcyclopentadienyl)iridium with H2O, in the gas", "ligands": {"EtCp": "ethylcyclopentadienyl", "cod": "1,5-cyclooctadiene", "OH": "hydroxo"}, "about": "Each species is calculated as one uncharged molecule in vacuum, in its lowest form found, whatever its form in a real solid, liquid or vapour. Molecules are chosen to fill series, and some have never been made.", "series": ["Exchange of EtCp in Ir(EtCp)(cod) with a co-reactant, in the gas"], "method": {"program": "The DFT code, in Gaussian basis sets, with all electrons and scalar relativity (X2C).", "structures": "Shapes, conformers and spins were searched with the learned potential OrbMol-v2. The lowest few of each spin were then relaxed in PBE0-D3(BJ), which also gave the harmonic vibrations. That used x2c-TZVPPall on C and H, and the energies' basis on other atoms.", "energies": "Single points on those structures, each with a search for lower electronic states, in x2c-TZVPPall (quadruple zeta from K on) with added diffuse functions, and with no counterpoise correction. Open shells are unrestricted, and so is a singlet where that lowers it. Each species has the spin that is lowest in ωB97M-V, which is the main method. ωB97M(2) is a double hybrid. Its second-order term can fail badly for a partly filled d shell, above all in the first row.", "CCSD(T)": "On restricted Hartree–Fock orbitals, in x2c-TZVPPall, plus MP2's change on going to x2c-QZVPPall with added diffuse functions. Hf to Hg instead have cc-pwCVTZ-PP and cc-pwCVQZ-PP, with core potentials. The valence is correlated, with any shells just under it, and the rest is frozen. It isn't extrapolated to a complete basis.", "thermal_terms": "An ideal gas at 1 bar, of rigid rotors with PBE0-D3(BJ)'s unscaled harmonic vibrations. The entropy of modes under about 100 cm⁻¹ is damped by Grimme's formula. Only one conformer counts, so entropies and free energies of floppy molecules are rough. All the methods share these terms, and the spin–orbit shift.", "charges_and_bond_orders": "Intrinsic charges and spin populations come from the DFT code's own form of intrinsic atomic orbitals, and bond orders are Wiberg–Mayer indices in similar orbitals.", "spin_orbit_coupling": "Its shift is that of self-consistent two-component PBE0, in a triple-zeta basis with spin–orbit core potentials on heavy atoms. A light degenerate radical has its first-order lowering instead, and a free F, Cl or Br atom has its hydride's shift plus that lowering (an atom's from the DFT code's built-in PBE atom)."}, "check_against_measurements": "This reaction counts as unchecked, as the check had too few cases like it. On 30 measured exchange enthalpies (nearly all the mean, per ligand, of replacing all of a centre's halides, methyls or hydrides with HF or water), ωB97M-V is off by a mean of 5 kJ/mol (11%), and passes the marks that were set beforehand.", "check_of_the_search": "Of 139 random reactions that were searched again, with 2.5 times the effort and other random starts, 0 of 263 species and 2 of 32 saddles came out over 4 kJ/mol lower. The largest fall in a barrier was 41 kJ/mol (13%). The reaction enthalpies moved by a mean of 0.1 kJ/mol (0.04%). That leaves out 1 whose repeat hadn't ended.", "products_less_reactants": {"enthalpy_at_298_K_kJ_per_mol": {"ωB97M-V": 219.1, "PBE0-D3(BJ)": 210.3, "r²SCAN-D4": 188.9, "ωB97M(2)": 239.3, "CCSD(T)": 217.6}, "agreement": "The 5 values agree on its sign. They span 50 kJ/mol, or 23% of ωB97M-V's.", "its_parts_kJ_per_mol": {"ωB97M-V electronic energy": 223.5, "spin–orbit shift": -1.5, "PBE0-D3(BJ) zero-point energy": 0.4, "heating to 298 K": -3.2}, "PBE0-D3(BJ)_entropy_at_298_K_J_per_mol_K": 55, "ωB97M-V_Gibbs_energy_at_1_bar_kJ_per_mol": {"298 K": 203, "500 K": 190, "700 K": 178}, "D3(BJ)_dispersion's_part_of_PBE0's_value_kJ_per_mol": 23.3}, "barrier": {"path": "One step, in the reactant's spin, in which one molecule of the co-reactant binds to the centre, and passes a hydrogen to the leaving ligand's donor atom. No other mechanism was searched, and one may be faster. Any complex of the two reactants isn't calculated here. Where a Lewis acid meets a base such as NH3 or H2O, the barrier from their complex can be higher by 100 kJ/mol or more.", "search": "It's the lowest found in 32 tries with the learned potential OrbMol-v2, refined in PBE0-D3(BJ). Only the potential's own saddle, which lies close by, was followed downhill to both sides.", "check_against_measurements": "This kind of step is unchecked, as the check had no such case. A check on 9 measured activation energies (of β-hydride elimination from alkyls of B, Al and Ga, and of the decay of SiH4, Si2H6 and GeH4) missed its marks, as only 5 gave a saddle in PBE0. With ωB97M-V added for such saddles, 9 of the same cases give one, and ωB97M-V is off by a mean of 10 kJ/mol (6.3%), and most on Si2H6, whose saddle lies under its products. Its changes between like molecules are 83% off, and too few are clear for a verdict.", "notes": ["In enthalpy the saddle lies below the separate products, so parting those takes more than this barrier."], "from_the_separate_reactants_to_the_saddle_without_tunnelling": {"enthalpy_at_298_K_kJ_per_mol": {"ωB97M-V": 131.4, "PBE0-D3(BJ)": 115.3, "r²SCAN-D4": 86.6, "ωB97M(2)": 133.8, "CCSD(T)": 128.6}, "agreement": "The 5 values agree on its sign. They span 47 kJ/mol, or 36% of ωB97M-V's.", "its_parts_kJ_per_mol": {"ωB97M-V electronic energy": 139.9, "spin–orbit shift": -0.5, "PBE0-D3(BJ) zero-point energy": -3.1, "heating to 298 K": -4.8}, "PBE0-D3(BJ)_entropy_at_298_K_J_per_mol_K": -156, "ωB97M-V_Gibbs_energy_at_1_bar_kJ_per_mol": {"298 K": 178, "500 K": 210, "700 K": 242}, "D3(BJ)_dispersion's_part_of_PBE0's_value_kJ_per_mol": -11.7}, "saddle_in_PBE0-D3(BJ)": {"imaginary_wavenumber_cm⁻¹": 903, "breaking": [{"bond": "O–H", "length_Å": 1.339, "order": 0.32}, {"bond": "Ir–C", "length_Å": 3.197, "order": 0.02}], "forming": [{"bond": "C–H", "length_Å": 1.281, "order": 0.49}, {"bond": "Ir–O", "length_Å": 2.037, "order": 0.42}], "moving_hydrogen's_intrinsic_charge_e": 0.3, "centre's_intrinsic_charge_e": 0.75, "atoms_Å": "Ir 0.000 0.000 0.000; C -0.829 0.676 3.013; C 0.392 0.046 2.546; C 1.774 0.523 2.847; C 2.047 1.957 2.414; C 0.039 -1.164 1.923; C -1.393 -1.347 2.086; C -1.891 -0.293 2.791; H -0.821 1.365 3.850; H 2.495 -0.149 2.374; H 1.935 0.436 3.928; H 1.340 2.650 2.872; H 3.055 2.264 2.699; H 1.942 2.053 1.332; H 0.732 -1.975 1.742; H -1.958 -2.180 1.693; H -2.933 -0.124 3.023; C -0.957 -0.824 -2.716; C 0.025 -1.940 -2.354; C 0.490 -1.831 -0.912; C 1.668 -1.138 -0.538; C 2.582 -0.405 -1.484; C 1.811 0.529 -2.416; C 0.555 1.041 -1.746; C -0.714 0.427 -1.911; H -0.927 -0.608 -3.791; H -1.974 -1.159 -2.499; H -0.452 -2.909 -2.506; H 0.890 -1.927 -3.020; H 0.194 -2.666 -0.283; H 2.182 -1.495 0.353; H 3.201 -1.111 -2.054; H 3.273 0.186 -0.878; H 2.442 1.374 -2.698; H 1.551 0.022 -3.347; H 0.553 2.101 -1.509; H -1.584 1.081 -1.845; O -0.942 1.678 0.668; H -1.054 1.385 1.970; H -1.747 1.881 0.187"}}, "rates": {"method": "Transition-state theory for this one path, with no tunnelling or recrossing, for a free precursor molecule in 100 Pa of the co-reactant. It's capped where the step or its reverse would outrun the collisions of hard spheres 5 Å across. Where the two bind by over about 90 kJ/mol, most of the precursor can be held as their complex, and reacts more slowly than this. It's the forward rate alone, in the high-pressure limit, so a small molecule at a reactor's pressure can be far slower, and a surface far faster. The rates aren't checked against measurements, and an error of 10 kJ/mol changes one 8-fold at 300 °C. The methods share their entropies, whose error can be tenfold too, and isn't in the spread.", "200 °C": {"log10_of_the_rate_per_s": {"ωB97M-V": -14.6, "PBE0-D3(BJ)": -13.6, "r²SCAN-D4": -11.2, "ωB97M(2)": -16.8, "CCSD(T)": -14.4}, "spread_across_methods_in_powers_of_ten": 5.6, "in_ωB97M-V": {"set_by": "the products' parting", "ΔH_kJ_per_mol": 218, "log10_of_the_prefactor_of_exp(−ΔH/RT)_per_s": 9.5}}, "300 °C": {"log10_of_the_rate_per_s": {"ωB97M-V": -10.3, "PBE0-D3(BJ)": -9.5, "r²SCAN-D4": -7.6, "ωB97M(2)": -12.2, "CCSD(T)": -10.2}, "spread_across_methods_in_powers_of_ten": 4.6, "in_ωB97M-V": {"set_by": "the products' parting", "ΔH_kJ_per_mol": 217, "log10_of_the_prefactor_of_exp(−ΔH/RT)_per_s": 9.5}}, "400 °C": {"log10_of_the_rate_per_s": {"ωB97M-V": -8.3, "PBE0-D3(BJ)": -7.1, "r²SCAN-D4": -5.0, "ωB97M(2)": -9.0, "CCSD(T)": -8.1}, "spread_across_methods_in_powers_of_ten": 3.9, "in_ωB97M-V": {"set_by": "the saddle", "ΔH_kJ_per_mol": 133, "log10_of_the_prefactor_of_exp(−ΔH/RT)_per_s": 2.0}}}, "species": [{"species": "Ir(EtCp)(cod)", "name": "(1,5-cyclooctadiene)(ethylcyclopentadienyl)iridium", "formula": "C15H21Ir", "spin": "singlet", "spins_tried": ["singlet", "triplet"], "starts_relaxed": {"by the learned potential": 58, "by DFT, until clearly higher": 5}, "in_PBE0-D3(BJ)": {"bonds_to_the_centre": [{"ligand": "EtCp", "count": 1, "binds": "by 5 of its 5 possible donor atoms", "distances_Å": {"Ir–C": [2.2, 2.212, 2.224, 2.263, 2.285]}, "sum_of_those_bonds'_orders": 1.24, "ligand's_intrinsic_charge_e": -0.36}, {"ligand": "cod", "count": 1, "binds": "by 4 of its 4 possible donor atoms", "distances_Å": {"Ir–C": [2.094, 2.097, 2.103, 2.103]}, "sum_of_those_bonds'_orders": 2.27, "ligand's_intrinsic_charge_e": -0.47}], "angles_degrees": {"EtCp–Ir–cod": [179]}, "centre's_charge_e": {"intrinsic": 0.82, "Bader": 0.56}, "dipole_moment_D": 1.25, "highest_filled_level_eV": -5.56, "orbital_gap_eV": 5.35, "zero_point_energy_kJ_per_mol": 851.4, "entropy_at_298_K_J_per_mol_K": 506, "strongest_harmonic_infrared_bands_[cm⁻¹,km/mol]": [[3008, 136], [3058, 133], [3092, 44], [3113, 57], [3129, 115]], "atoms_Å": "Ir 0.000 0.000 0.000; C -1.621 -0.254 1.483; C -1.304 1.143 1.487; C -2.249 2.249 1.148; C -1.583 3.471 0.541; C 0.048 1.255 1.882; C 0.565 -0.060 2.125; C -0.488 -0.999 1.926; H -2.587 -0.664 1.229; H -2.789 2.538 2.057; H -3.005 1.859 0.462; H -1.036 3.197 -0.363; H -2.323 4.230 0.284; H -0.873 3.926 1.235; H 0.610 2.172 1.963; H 1.564 -0.288 2.462; H -0.440 -2.064 2.083; C 1.465 1.492 -2.206; C 0.154 1.095 -2.879; C -0.819 0.503 -1.871; C -0.924 -0.909 -1.645; C -0.060 -1.934 -2.341; C 1.423 -1.593 -2.221; C 1.698 -0.778 -0.967; C 1.736 0.654 -0.979; H 2.308 1.445 -2.908; H 1.398 2.534 -1.881; H -0.301 1.967 -3.353; H 0.329 0.378 -3.685; H -1.740 1.070 -1.751; H -1.914 -1.280 -1.391; H -0.361 -2.051 -3.391; H -0.245 -2.897 -1.860; H 2.014 -2.510 -2.193; H 1.771 -1.043 -3.098; H 2.359 -1.263 -0.254; H 2.428 1.119 -0.280"}}, {"species": "H2O", "name": "water", "formula": "H2O", "smiles": "O", "spin": "singlet"}, {"species": "Ir(OH)(cod)", "name": "(1,5-cyclooctadiene)(hydroxo)iridium", "formula": "C8H13IrO", "spin": "singlet", "spins_tried": ["singlet", "triplet"], "starts_relaxed": {"by the learned potential": 54, "by DFT, until clearly higher": 4}, "in_PBE0-D3(BJ)": {"bonds_to_the_centre": [{"ligand": "OH", "count": 1, "distances_Å": {"Ir–O": 1.924}, "bond_order": 0.61, "relaxed_force_constant_N_per_m": 337, "ligand's_intrinsic_charge_e": -0.52}, {"ligand": "cod", "count": 1, "binds": "by 4 of its 4 possible donor atoms", "distances_Å": {"Ir–C": [2.034, 2.037, 2.083, 2.103]}, "sum_of_those_bonds'_orders": 2.63, "ligand's_intrinsic_charge_e": -0.27}], "angles_degrees": {"O–Ir–cod": [146]}, "centre's_charge_e": {"intrinsic": 0.79, "Bader": 0.72}, "dipole_moment_D": 2.21, "highest_filled_level_eV": -6.11, "orbital_gap_eV": 4.51, "zero_point_energy_kJ_per_mol": 516.1, "entropy_at_298_K_J_per_mol_K": 410, "strongest_harmonic_infrared_bands_[cm⁻¹,km/mol]": [[622, 184], [792, 69], [3026, 78], [3067, 69], [3113, 110]], "atoms_Å": "Ir 0.000 0.000 0.000; O -1.117 0.697 -1.403; H -0.914 1.516 -1.857; C 2.956 -0.018 -0.362; C 2.768 -0.975 0.819; C 1.299 -1.297 1.025; C 0.479 -0.584 1.942; C 0.957 0.580 2.778; C 1.643 1.649 1.922; C 1.122 1.627 0.496; C 1.753 0.867 -0.558; H 3.862 0.589 -0.245; H 3.089 -0.594 -1.280; H 3.326 -1.895 0.639; H 3.185 -0.548 1.733; H 1.025 -2.334 0.836; H -0.349 -1.140 2.384; H 1.619 0.246 3.585; H 0.081 1.019 3.261; H 2.726 1.506 1.912; H 1.472 2.637 2.353; H 0.616 2.540 0.186; H 1.670 1.278 -1.564"}}, {"species": "EtCpH", "name": "1-ethylcyclopentadiene", "formula": "C7H10", "smiles": "CCC1=CC=CC1", "spin": "singlet"}], "run_times": ["search over shapes, conformers and spins, with the learned potential OrbMol-v2, 4 runs (3 to 37 atoms): 13 to 334 s each on 4 vCPUs (AMD EPYC, Intel Xeon).", "PBE0-D3(BJ) relaxations and vibrations, in the DFT code, 2 runs (23 to 37 atoms): 466 to 965 s each on 16 vCPUs (AMD EPYC).", "single points in four functionals, with PBE0's charges and bond orders, in the DFT code, 3 runs (23 to 40 atoms): 307 to 446 s each on 16 vCPUs (AMD EPYC).", "PBE0-D3(BJ) relaxations and vibrations, in the DFT code (3 atoms): 7 s on 4 vCPUs (AMD EPYC).", "single points in four functionals, with PBE0's charges and bond orders, in the DFT code (3 atoms): 13 s on 4 vCPUs (AMD EPYC).", "PBE0-D3(BJ) relaxations and vibrations, in the DFT code (17 atoms): 26 s on 8 vCPUs (AMD EPYC).", "single points in four functionals, with PBE0's charges and bond orders, in the DFT code (17 atoms): 40 s on 8 vCPUs (AMD EPYC).", "PBE0 single points without and with spin–orbit coupling, in the DFT code, 2 runs (37 to 40 atoms): 27 to 30 s each on 16 vCPUs (AMD EPYC).", "CCSD(T) in a triple-zeta basis, and MP2 in a quadruple-zeta one, in the DFT code, 2 runs (37 to 40 atoms): 173 to 243 s each on one H200.", "PBE0 single points without and with spin–orbit coupling, in the DFT code, 2 runs (3 to 17 atoms): 3 to 6 s each on 4 vCPUs (AMD EPYC).", "CCSD(T) in a triple-zeta basis, and MP2 in a quadruple-zeta one, in the DFT code (3 atoms): 3 s on 4 vCPUs (AMD EPYC).", "PBE0 single points without and with spin–orbit coupling, in the DFT code (23 atoms): 24 s on 8 vCPUs (AMD EPYC).", "CCSD(T) in a triple-zeta basis, and MP2 in a quadruple-zeta one, in the DFT code (23 atoms): 36 s on one H100.", "CCSD(T) in a triple-zeta basis, and MP2 in a quadruple-zeta one, in the DFT code (17 atoms): 94 s on 16 vCPUs (AMD EPYC).", "search for the saddle point, with the learned potential OrbMol-v2 (40 atoms): 1,282 s on 4 vCPUs (AMD EPYC).", "PBE0-D3(BJ) saddle search and vibrations, in the DFT code (40 atoms): 670 s on 16 vCPUs (AMD EPYC)."]}